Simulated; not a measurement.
{"formula": "ZrNb2Sn", "space_group": "Cmcm", "property": "Mössbauer parameters", "of": {"nucleus": "119Sn"}, "method": {"name": "r²SCAN", "program": "dft", "known_error": "In our tests its isomer shifts missed 27 measured ones by 0.12 mm/s on average, and its splittings were typically a quarter off, and too large for tin(II)."}, "notes": ["The parameters are for atoms at rest. Velocities are for the γ ray of 23.87 keV. The splitting has the sign of eQVzz, for the excited level's tabulated quadrupole moment Q of −132 mb (Stone, IAEA, INDC(NDS)-0833, 2021).", "The isomer shift is against CaSnO₃ or SnO₂, from the density at the nucleus by a straight line that is fitted to the measured shifts of 27 sites. How well it ranks similar crystals hasn't been tested.", "Spin–orbit coupling is left out, which can move the gradients at and beside Sn. In our tests it moved some heavy elements' by next to nothing, and Bi's in Bi₂Se₃ by over half.", "Where the asymmetry is near 1, the signs and Vzz's axis say little."], "structure": {"cell": {"a": 4.212, "b": 20.658, "c": 3.779}, "sites": [["Zr", "4c", 0, 0.1957, 0.25], ["Nb", "4c", 0, 0.5558, 0.25], ["Nb", "4c", 0, 0.9421, 0.25], ["Sn", "4c", 0, 0.3389, 0.25]], "relaxed_in": "r²SCAN", "starting_structure": "a calculated one from the Alexandria database"}, "values": {"sites": {"Sn": {"isomer_shift_mm_per_s": 1.68, "quadrupole_splitting_mm_per_s": 0.25, "Vzz_1e21_V_per_m2": -2.67, "asymmetry": 0.85, "Vzz_axis": "along b (towards a neighbouring Zr)"}}}, "ground_state": {"method": "r²SCAN", "program": "dft", "energy_above_hull_meV_per_atom": 50, "magnetic_order": "none"}, "notes_on_the_results": {"notes": ["By Löwdin's projections, Sn's valence shell holds 1.29 s and 3.16 p electrons, of which the p orbital along the axis of Vzz holds 1.09 electrons, and the two across it 1.04 each on average. These counts move charge from anions to cations, so they compare only between sites with like neighbours, and to about 0.03 electron. In our tests an imbalance of under 0.2 electron followed the gradient poorly. In a few test crystals an s electron was worth about +3.6 mm/s of shift, and a p electron −0.4."]}, "run_times": {"this_property": ["r²SCAN single point with electric field gradients, 2 runs (8 atoms): 13 s (1,152 k-points) and 15 s (2,520 k-points) on 16 vCPUs (AMD EPYC).", "r²SCAN single point (8 atoms, 528 k-points): 15 s on 4 vCPUs (AMD EPYC).", "Together these used 8.5 vCPU-minutes."]}}